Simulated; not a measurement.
{"formula": "C17H13NO4Ti", "space_group": "P2_1", "property": "spin–orbit splittings at the band edges", "method": {"name": "r²SCAN with spin–orbit coupling", "program": "dft", "known_error": "In our tests on 11 semiconductors with no atom heavier than tellurium, r²SCAN's split-off energies were typically 5% under the measured ones (in Carrier and Wei, arXiv:cond-mat/0403409), while its gaps are usually too narrow, and its spin splittings have had only one test against measurement (Sakano et al., arXiv:1205.3005)."}, "notes": ["The bands, and so the gap, were made self-consistent with spin–orbit coupling, with no atom moved.", "Coordinates of k are in the reciprocal axes of the conventional cell.", "The remaining notes are on the crystal's structure and ground state.", "In a crystal of molecules, the gap in r²SCAN+rVV10 was typically 35 to 45% narrower than by G₀W₀ in our tests."], "values": {"r²SCAN_gap_without_the_coupling_eV": 2.83, "r²SCAN_gap_with_the_coupling_eV": 2.83, "valence_top_at": "near k = (0.5, 0.46, 0)", "conduction_bottom_at": "near k = (0.5, 0.46, 0)", "valence_spin_splitting_meV": 1, "conduction_spin_splitting_meV": 0}, "structure": {"cell": {"a": 7.898, "b": 7.633, "c": 11.34, "beta": 97.13}, "sites": [["N", "2a", 0.208, 0.0015, 0.2457], ["H", "2a", 0.0166, 0.7675, 0.9488], ["H", "2a", 0.0354, 0.7008, 0.5735], ["H", "2a", 0.061, 0.6481, 0.1631], ["H", "2a", 0.1406, 0.8531, 0.7634], ["H", "2a", 0.1873, 0.5708, 0.3872], ["H", "2a", 0.2196, 0.1555, 0.7121], ["H", "2a", 0.3112, 0.5987, 0.0264], ["H", "2a", 0.3161, 0.3202, 0.5247], ["H", "2a", 0.3072, 0.3538, 0.9043], ["H", "2a", 0.443, 0.6546, 0.8318], ["H", "2a", 0.4115, -0.0084, 0.8382], ["H", "2a", 0.4455, 0.6338, 0.5966], ["H", "2a", 0.4838, 0.9766, 0.611], ["Ti", "2a", 0.4159, 0.8121, 0.2535], ["C", "2a", 0.0143, 0.1684, 0.3447], ["C", "2a", 0.0239, 0.2057, 0.1358], ["C", "2a", 0.0443, 0.752, 0.7613], ["C", "2a", 0.1501, 0.0789, 0.1431], ["C", "2a", 0.1415, 0.0437, 0.3444], ["C", "2a", 0.1897, 0.6056, 0.1933], ["C", "2a", 0.2227, 0.9467, 0.4507], ["C", "2a", 0.237, 0.0142, 0.042], ["C", "2a", 0.2556, 0.5611, 0.3107], ["C", "2a", 0.2766, 0.2838, 0.7135], ["C", "2a", 0.32, 0.5739, 0.1204], ["C", "2a", 0.326, 0.3715, 0.614], ["C", "2a", 0.3216, 0.3901, 0.8142], ["C", "2a", 0.3933, 0.5473, 0.7757], ["C", "2a", 0.3964, 0.5359, 0.6524], ["C", "2a", 0.4283, 0.5132, 0.3123], ["C", "2a", 0.4674, 0.5192, 0.1929], ["O", "2a", 0.1749, 0.9654, 0.5492], ["O", "2a", 0.1945, 0.0658, 0.9396], ["O", "2a", 0.3548, 0.9022, 0.0743], ["O", "2a", 0.3456, 0.847, 0.427]], "relaxed_in": "r²SCAN+rVV10", "starting_structure": "a measured one from the Crystallography Open Database"}, "ground_state": {"method": "r²SCAN+rVV10", "program": "dft", "energy_above_hull_meV_per_atom": 254, "magnetic_order": "none"}, "notes_on_the_results": {"notes": ["Without the coupling, neither edge is a threefold level that lies clear of the other bands, so no split-off energy is given.", "Spins at the valence edge: the band's two branches lie 1.3 meV apart. The edge lies 0.034 Å⁻¹ from the zone-boundary point k = (0.5, 0.5, 0), where time reversal makes them meet, and under 1 meV higher than the band there. At that point the level is fourfold, or nearly, so no one linear coefficient describes it. In the directions that were tried, a step of 0.004 Å⁻¹ parts the two levels nearest the gap as an α of up to 0.06 eV Å would, which doesn't count.", "Spins at the conduction edge: the band's two branches lie within 1 meV of each other. The edge lies 0.034 Å⁻¹ from the zone-boundary point k = (0.5, 0.5, 0), where time reversal makes them meet, and 2.4 meV lower than the band there. That is more than the splitting, so the edge has been moved by something else, and no linear coefficient describes it."]}, "run_times": {"this_property": ["r²SCAN single point, 2 runs (72 atoms): 11 s (18 k-points) and 25 s (60 k-points) on 16 vCPUs (AMD EPYC).", "r²SCAN single point with band energies, 3 runs (72 atoms, 18 k-points): from 27 s (bands at 8 k-points) to 61 s (bands at 69 k-points) on 16 vCPUs (Intel Xeon), summing to 2.1 min.", "r²SCAN+SOC single point with band energies (72 atoms, 18 k-points, with a search for the band edges over many further k-points): 3.0 min on 16 vCPUs (AMD EPYC).", "Together these used 91 vCPU-minutes."]}}